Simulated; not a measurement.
{"formula": "Rh2CuSn", "space_group": "Fm-3m", "property": "relaxed structure and ground state", "method": {"name": "r²SCANh", "program": "dft", "in_general": "The crystal is relaxed with density functional theory in a plane-wave PAW code, using r²SCANh, a hybrid of r²SCAN with a tenth of exact exchange, with spin. DFT starts from a learned potential's guess (PET-MAD or PET-OMat) where that lies near the starting structure, and from the starting structure too where the guess goes far. A few collinear magnetic orders are tried wherever a moment survives, and the relaxation keeps the starting symmetry unless such an order lowers it. All this is at 0 K, for perfectly ordered crystals, without zero-point energy, spin–orbit coupling, a Hubbard U or long-range dispersion forces. Here r²SCAN relaxes each crystal first and searches its magnetic orders. r²SCANh then relaxes it again on a coarser k-mesh, and its energy is corrected to the usual mesh by the change that r²SCAN shows between the two. That leaves an error of about 2 meV per atom in an insulator, and up to 20 in a metal. Where both functionals give a crystal no moments and a gap of over 0.15 eV, and r²SCAN shows that the coarser mesh displaces its structure, that is corrected in the same way."}, "notes": ["r²SCANh began from r²SCAN's result, and ran on a coarser k-mesh. Its energy is corrected to the usual mesh by the change that r²SCAN shows between the two, which in a metal leaves it uncertain by 5 to 20 meV per atom."], "structure": {"cell": {"a": 6.135}, "sites": [["Rh", "8c", 0.25, 0.25, 0.25], ["Cu", "4a", 0, 0, 0], ["Sn", "4b", 0.5, 0.5, 0.5]], "relaxed_in": "r²SCANh", "starting_structure": "a measured one from the Crystallography Open Database", "before_relaxation": {"space_group": "Fm-3m", "cell": {"a": 6.146}, "sites": [["Rh", "8c", 0.25, 0.25, 0.25], ["Cu", "4a", 0, 0, 0], ["Sn", "4b", 0.5, 0.5, 0.5]]}}, "values": {"volume_Å3_per_atom": 14.43, "density_g_per_cm3": 11.16, "formation_energy_eV_per_atom": -0.462, "band_gap_eV": 0.0, "magnetic_order": "none"}, "measured": ["Measured at an unlisted temperature: a = 6.146 Å (Suits, Solid State Communications 18, 423, 1976; COD 1525353). The relaxed volume is 0.5% smaller."], "notes_on_the_results": {"notes": ["Relaxed Rh₂CuSn: space group Fm-3m, 4 atoms in the primitive cell, 14.43 Å³ per atom, 11.16 g/cm³", "Neighbours: Rh has 4 Cu at 2.66 Å, 4 Sn at 2.66 Å and 6 Rh at 3.07 Å. Cu has 8 Rh at 2.66 Å and 6 Sn at 3.07 Å. Sn has 8 Rh at 2.66 Å and 6 Cu at 3.07 Å.", "Formation energy: −0.462 eV per atom, from fcc Rh (space group Fm-3m), fcc Cu (space group Fm-3m) and grey Sn (space group Fd-3m).", "Magnetism: no moments. No lower state with moments came from a search in r²SCAN, or from a start with high spins in r²SCANh.", "r²SCAN had relaxed the crystal to 14.56 Å³ per atom.", "Band gap (r²SCANh): none, so it is a metal."]}, "run_times": {"this_calculation": ["r²SCAN single point, 6 runs (4 atoms): from 4 s (7×7×7 k-mesh) to 7 s (15×15×15 k-mesh) on 4 vCPUs, summing to 36 s.", "r²SCAN relaxation, 2 runs (4 atoms, 4 steps): 4 s (9×9×9 k-mesh) and 17 s (15×15×15 k-mesh) on 4 vCPUs (AMD EPYC).", "r²SCANh single point, 3 runs (4 atoms, 7×7×7 k-mesh): from 32 s to 74 s (spin-polarised) on 16 vCPUs (AMD EPYC), summing to 2.8 min.", "r²SCANh relaxation (4 atoms, 7×7×7 k-mesh, 4 steps): 49 s on 16 vCPUs (AMD EPYC).", "Together these used 62 vCPU-minutes."]}}